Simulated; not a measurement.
{"formula": "Y3Al5O12", "space_group": "Ia-3d", "property": "point defect", "of": {"defect": "Hf on Al's site", "site": ["Al", "16a", 0, 0, 0]}, "method": {"name": "r²SCAN supercell at one k-point, searched from several starting structures in PBEsol, relaxed in VASP, given its energies by single points in our DFT code, corrected for its size, and set against HSE06's band edges, with VASP's changes of energy in a larger supercell of 160 atoms", "program": "VASP 6.6.1 for the supercells' structures, with our DFT code for their energies, our DFT code for the band edges and the permittivity, and pydefect 0.10.1 for the correction", "known_error": "Twenty donors' levels were 0.15 eV from measured ones on average, but the seven deeper than 0.1 eV were 0.4 off and the worst 1.4; formation energies were 0.5 eV off for Schottky and Frenkel pairs, nearly all in halides, and a like calculation of neutral oxygen vacancies was 0.8 eV off; those tests had no larger supercell. All those tests but the oxygen vacancies' had VASP's energies for the supercells, and not our DFT code's. The cells weren't relaxed again in our DFT code, which would usually change the energies only slightly."}, "notes": ["Each charge's spin was chosen at a k-point that splits degenerate levels, and in PBEsol unless another came close there, so a higher one may be the true one. Only the nearest neighbours are listed, so longer bonds may be left out. An element's sites are numbered in the order in which the structure lists them. HSE06 often makes so wide a gap too narrow, by a few tenths of an eV or, in the widest, by over 2 eV, so levels may lie further from one edge or both than is given, and one just inside the true gap may be missed. The edges' error also passes into the formation energies of charged states, and of those with a shallow or localised carrier.", "Spin–orbit coupling is left out, though it is strong in the 5d shell of Hf, so any level or spin that involves that shell is less sure.", "The remaining notes are on the crystal's structure and ground state.", "The gap in r²SCAN is typically 20 to 30% too narrow, by our tests."], "caution": "Some of these results are doubtful; see the notes after them.", "values": {"host_band_gap_eV": 6.25, "stable_charges": null, "transition_levels": [{"charges": "+1/0", "above_valence_band_eV": null, "below_conduction_band_eV": null}], "formation_energy_with_fermi_level_at_valence_band_top_eV": {"+1": -4.23, "0": null}, "formation_energy_with_fermi_level_in_mid_gap_eV": -1.1, "growth_for_these_energies": {"favours_the_defect": "most", "chemical_potentials_from_elements_at_0_K_eV": {"Hf": -0.76, "Al": -0.39}, "in_equilibrium_with": ["solid HfAl₂ from the Materials Project", "solid Y₂Hf₄O₁₁ from our own calculations", "solid Y₄Hf₃O₁₂ from our own calculations"]}}, "structure": {"cell": {"a": 12.01}, "sites": [["Y", "24c", 0.125, 0, 0.25], ["Al", "16a", 0, 0, 0], ["Al", "24d", 0.375, 0, 0.25], ["O", "96h", 0.0307, 0.0504, 0.6489]], "relaxed_in": "r²SCAN", "starting_structure": "a measured one from the Crystallography Open Database"}, "ground_state": {"method": "r²SCAN", "program": "our DFT code", "energy_above_hull_meV_per_atom": 0, "magnetic_order": "none"}, "notes_on_the_results": {"notes": ["Charges from +1 to −1 were calculated, in a supercell of 80 atoms whose images lie 10.4 Å apart. There, at one mean-value k-point, away from Γ, VASP relaxed 21 defect structures with PBEsol, and then, with r²SCAN, the best at each charge that the defect held. A relaxation stops, often at its first step in the second functional, once it is predicted to gain under 4 meV more in the first or 8 meV in the second, and that gain is counted. One that runs out of steps may have up to 50 meV left. The size correction (after Kumagai and Oba) uses a static permittivity of 11.1. Each of two sites of Al had its own search through the charges. The numbers here are for the site Al1, on which the defect costs least in PBEsol at a charge of +1.", "Aligned by the mean electrostatic potential, HSE06's valence-band top lies 0.84 eV below r²SCAN's, and its conduction-band bottom 0.31 eV above r²SCAN's, whose gap is 5.11 eV with the supercell's settings. Unless it is said below, a deep level stays put while those edges move, so its depth changes by that edge's shift.", "The formation energies and levels are from single points in our DFT code with r²SCAN, at the same k-point, on the structures that VASP relaxed: the perfect cell's and the defect's at charges of +1 and −1. The elements' energies are our DFT code's too, as the chemical potentials are. The structures, the spins, the orbitals that decide which states count, the trapped electron's binding and the changes in the larger supercell are VASP's. So are r²SCAN's own gap and band edges above. Any other structure's energy is VASP's, plus the two codes' difference at the nearest of those charges.", "With r²SCAN, VASP also relaxed the states that are stable or nearly so in a larger supercell, of 160 atoms whose images lie 12.0 Å apart, and corrected them likewise. That changed their energies by −0.01 eV at +1 and −0.08 eV at −1. The results include those changes, while the structures and any other state's energy are the first cell's. Counting from the valence-band top, the first cell alone gave (+1/−1) unsettled at 6.04 eV.", "The level (+1/0) isn't settled: at a charge of 0, the search for a trapped electron found only one that has at most a quarter of its orbital on any one atom, and whose depth this method can't give. Such a carrier can still be a small polaron that one atom shares with its neighbours. By r²SCAN or r²SCAN+rVV10, with the self-interaction taken out, most that we examined had over two thirds of their orbital on seven atoms.", "At a charge of +1, it has 6 O at 2.04 Å, where Al had 6 O at 1.92 Å. At a charge of −1, it has 6 O at 2.02 to 2.13 Å, where Al had 6 O at 1.92 Å.", "Where Hf has a partly filled d or f shell, its levels are less sure, since r²SCAN misplaces such a shell. At a charge of −1 the extra electrons spread widely from each of the search's usual starting structures that settled in PBEsol, whose conduction band lies too low. So three distorted starting structures were relaxed again at a k-point where that band lies 0.50 eV higher. The lowest structure that kept those electrons localised was relaxed in r²SCAN at the usual k-point, and kept them there too.", "The levels on the other site are only for information, and are from r²SCAN's energies in the first supercell, counted from HSE06's valence-band top. On Al2 it costs 1.54 eV more in mid-gap, and has (+1/0) at 5.50 eV.", "These further numbers aren't settled. At a charge of 0 the search for a trapped electron found one that is bound by 0.68 eV, but only 24% of it lies on its leading atom. The distortion that traps the electron costs 1.01 eV, so that its light would peak at 4.56 eV.", "At a charge of −1, but for the move of the conduction-band bottom to HSE06's, electrons are bound hardly more deeply than in the perfect crystal, if at all, and may lie on the host. So that charge isn't counted. Whether a charge more negative than 0 is stable isn't known, since that turns on an energy that this method can't give.", "These numbers aren't settled, and are only for information. The charges that came out stable are +1 and −1. With the Fermi level at the valence-band top, the formation energy came out at 1.91 eV or less at a charge of 0 and 7.78 eV at −1. A bound isn't a run's energy, but that of the next charge with a weakly bound carrier added. Counted from the valence-band top, the runs put the level (+1/−1) at 6.00 eV.", "O₂ is taken as no richer than at 1000 K and 1 bar, and all else is at 0 K. With the Fermi level less than 4.23 eV above the valence-band top its energy is below zero, so it would form until it had pushed the Fermi level back.", "No functional gave this defect settled charges or levels, so there are none to compare."]}, "run_times": {"this_property": ["Our DFT code, r²SCAN single point (80 atoms, 3×3×3 k-mesh): 9 s on 16 vCPUs (AMD EPYC).", "Our DFT code, r²SCAN single point, 3 runs (80 atoms, 1 k-point): from 14 s to 33 s (charged cell) on 4 vCPUs (Intel Xeon), summing to 67 s.", "Our DFT code, HSE06 single point with band energies (80 atoms, 2×2×2 k-mesh, bands at 1 k-point): 2.5 min on 32 vCPUs (AMD EPYC).", "Our DFT code, r²SCAN single point with band energies (80 atoms, 3×3×3 k-mesh, bands at 4 k-points): 14 s on 16 vCPUs (AMD EPYC).", "Our DFT code, r²SCAN DFPT Γ-point phonons, permittivity and Born charges with their ground state (80 atoms, 3×3×3 k-mesh, further k-points of its own for the field's response): 4.8 min on 16 vCPUs (AMD EPYC).", "pydefect, finite-size charge corrections, 33 runs: 2 to 4 s each on 4 vCPUs, summing to 79 s.", "Its runs, timed or not, include those on the perfect crystal, and any on an element, but not those behind its hull of competing phases."]}}